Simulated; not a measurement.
{"formula": "ScNb3Fe8", "space_group": "R3m", "property": "electric field gradients and quadrupole couplings", "method": {"name": "r²SCAN", "program": "dft", "known_error": "In our tests on 74 crystals, none a known magnet or with a U, 83 quadrupole couplings lay typically 10% from the measured ones, but small ones can be far off, and in four salts with nearly degenerate d orbitals Fe's Mössbauer splittings were mostly 1.6 to 3 times too large."}, "notes": ["The gradients are for atoms at rest. Vzz is the tensor's principal value of largest size. A coupling is the size of eQVzz/h, for the isotope's tabulated quadrupole moment Q (Stone, IAEA, INDC(NDS)-0833, 2021). A site's number counts its element's sites in the structure's order.", "The gradients are those of the magnetic state, whose order, uneven filling of the orbitals or slight distortion can give a site a gradient or an asymmetry that the structure's symmetry forbids. Where it makes a site's atoms differ, the largest is given. An NQR line leaves out the hyperfine field of that order, which would split it.", "The remaining notes are on the crystal's structure and ground state.", "r²SCAN puts the magnetic metals Cr, Fe and Co too low in energy beside many of their compounds, so one that has been made can seem unstable, most of all where that element is among its competing phases.", "r²SCAN can give a metal moments that are too large, or that the real one lacks, and can choose the wrong order."], "caution": "Some of these results are doubtful; see the notes after them.", "values": {"sites": {"Sc": {"Vzz_1e21_V_per_m2": 0.22, "asymmetry": 0.0, "isotope": "45Sc", "quadrupole_coupling_size_MHz": 1.15, "highest_NQR_line_MHz": 0.247}, "Nb1": {"Vzz_1e21_V_per_m2": 4.46, "asymmetry": 0.0, "Vzz_axis": "along c (towards a neighbouring Sc)", "isotope": "93Nb", "quadrupole_coupling_size_MHz": 34.5, "highest_NQR_line_MHz": 5.75}, "Nb2": {"Vzz_1e21_V_per_m2": 1.45, "asymmetry": 0.0, "Vzz_axis": "along c (towards a neighbouring Nb)", "isotope": "93Nb", "quadrupole_coupling_size_MHz": 11.2, "highest_NQR_line_MHz": 1.87}, "Nb3": {"Vzz_1e21_V_per_m2": -1.27, "asymmetry": 0.0, "Vzz_axis": "along c (towards a neighbouring Nb)", "isotope": "93Nb", "quadrupole_coupling_size_MHz": 9.84, "highest_NQR_line_MHz": 1.64}, "Fe1": {"Vzz_1e21_V_per_m2": -5.64, "asymmetry": 0.0}, "Fe2": {"Vzz_1e21_V_per_m2": -4.03, "asymmetry": 0.0}, "Fe3": {"Vzz_1e21_V_per_m2": -5.38, "asymmetry": 0.07}, "Fe4": {"Vzz_1e21_V_per_m2": -4.52, "asymmetry": 0.12}}}, "structure": {"cell": {"a": 4.896, "c": 24.045}, "sites": [["Sc", "3a", 0, 0, 0], ["Nb", "3a", 0, 0, 0.126], ["Nb", "3a", 0, 0, 0.4989], ["Nb", "3a", 0, 0, 0.6233], ["Fe", "3a", 0, 0, 0.3122], ["Fe", "3a", 0, 0, 0.8123], ["Fe", "9b", 0.1664, 0.8336, 0.3957], ["Fe", "9b", 0.1667, 0.8333, 0.8953]], "relaxed_in": "r²SCAN", "starting_structure": "a calculated one from the Alexandria database"}, "ground_state": {"method": "r²SCAN", "program": "dft", "energy_above_hull_meV_per_atom": 8, "magnetic_order": "ferrimagnetic"}, "notes_on_the_results": {"notes": ["By Löwdin's projections, Nb1's d orbitals hold 4.41 electrons, and dxy + dx²−y² − (dxz + dyz)/2 − dz² is +0.13, with z along the axis of Vzz; Nb2's d orbitals hold 4.44 electrons, and dxy + dx²−y² − (dxz + dyz)/2 − dz² is +0.09, with z along the axis of Vzz; Nb3's d orbitals hold 4.40 electrons, and dxy + dx²−y² − (dxz + dyz)/2 − dz² is −0.03, with z along the axis of Vzz. These counts move charge from anions to cations, so they compare only between sites with like neighbours, and to about 0.03 electron. A positive imbalance makes Vzz more positive, but uneven p orbitals, which aren't counted, often outweigh it.", "At Sc, Fe1, Fe2, Fe3 and Fe4, a coarser mesh of k-points may change the gradient by up to a quarter, or by 0.04 × 10²¹ V/m² where it is small."]}, "run_times": {"this_property": ["r²SCAN single point with electric field gradients, 2 runs (12 atoms, spin-polarised): 87 s (500 k-points) and 2.4 min (1,323 k-points) on 16 vCPUs (Intel Xeon).", "r²SCAN single point (12 atoms, 578 k-points, spin-polarised): 1.9 min on 16 vCPUs (Intel Xeon).", "Together these used 91 vCPU-minutes."]}}